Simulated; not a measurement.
{"formula": "Y3Ga5O12", "space_group": "Ia-3d", "property": "sound speeds, the Debye temperature, and rough estimates of the thermal conductivity", "method": {"name": "Christoffel's equation for sound, starting from the crystal as relaxed in r²SCAN", "program": "VASP 6.6.1", "run_in": "r²SCAN", "by_quantity": ["Debye temperature, longitudinal speed of sound, transverse speed of sound: r²SCAN, from the elastic constants"], "in_general": "The elastic constants, from strained cells in the ground state's own method, give the speeds and the Debye temperature. Cahill's model gives the conductivity of a glass, and Slack's formula a rough one for the crystal, with no scattering calculated and the anharmonicity guessed from Poisson's ratio. In our test on 51 measured crystals, with r²SCAN's elastic constants, Slack's was typically off by a factor of 2.6, either way. The ground state's own program gives the stresses. Our own scripts fit the elastic constants to them, and apply the published formulas."}, "structure": {"cell": {"a": 12.297}, "sites": [["Y", "24c", 0.125, 0, 0.25], ["Ga", "16a", 0, 0, 0], ["Ga", "24d", 0.375, 0, 0.25], ["O", "96h", 0.0275, 0.0554, 0.65]], "relaxed_in": "r²SCAN", "starting_structure": "a measured one from the Crystallography Open Database"}, "values": {"longitudinal_sound_speed_of_a_polycrystal_in_km/s": 7.13, "shear_sound_speed_of_a_polycrystal_in_km/s": 3.93, "Debye_mean_of_the_sound_speeds_in_km/s": 4.38, "highest_sound_speed_in_any_direction_in_km/s": 7.19, "lowest_sound_speed_in_any_direction_in_km/s": 3.8, "acoustic_impedance_of_a_polycrystal_in_MRayl": 41.1, "Debye_temperature_from_the_elastic_constants_in_K": 575, "least_lattice_thermal_conductivity_at_300_K_by_Cahill's_model_in_W/(m_K)": 1.29, "lattice_thermal_conductivity_at_300_K_by_Slack's_formula_in_W/(m_K)": 3.5}, "notes_on_the_results": {"notes": ["Sound, from the elastic constants by VASP's r²SCAN: in a polycrystal 7.13 km/s lengthwise and 3.93 in shear, from a bulk modulus of 174 GPa, a shear modulus of 89.0 GPa and a density of 5.77 g/cm³. Its acoustic impedance is 41.1 MRayl.", "The three waves' speeds in km/s are 7.03, 4.02 and 4.02 along a. Over all directions they range from 3.80 to 7.19.", "Debye temperature: 575 K, from a mean speed of 4.38 km/s, which is over the single crystal's directions and weights the slowest waves most.", "Cahill's model gives 1.29 W/(m K) at 300 K for the conductivity that its lattice would have as a glass, which is roughly the least that it could have.", "Slack's formula gives 3.5 W/(m K) at 300 K, for 80 atoms in the primitive cell and a Grüneisen parameter of 1.66, which is only guessed from Poisson's ratio, 0.28. No scattering of phonons was calculated."]}, "run_times": {"this_calculation": ["The learned potential PET-OMat, finite-difference Hessian to precondition DFT's relaxation, 2 runs (80 atoms): 29 s each on 4 vCPUs (AMD EPYC).", "VASP, r²SCAN relaxation in a fixed cell for the elastic constants, 2 runs (80 atoms, 3×3×3 k-mesh, 3 steps): 69 to 73 min each on 32 vCPUs (AMD EPYC).", "Together these used 76 vCPU-hours."]}}